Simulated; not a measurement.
{"material": "I4mm BaSrTi₂O₆(100) [perovskite (110)] on Pnma GeSe(001)", "family": "junctions of semiconductors and insulators", "design": {"substrate": "GeSe", "film": "BaSrTi2O6", "fit": 1}, "method": "One abrupt interface between two stoichiometric slabs in vacuum, at 0 K, with the film strained to the substrate. Indices are on the axes of each space group's standard setting. Each crystal was relaxed beforehand in r²SCAN+rVV10 in VASP. The learned potential PET-MAD ranked its faces and endings, and with D3 chose the arrangement, and but for magnetic metals and some other magnets set the film's thinning and inner displacements and each slab's far face, which DFT holds as they are. r²SCAN+rVV10 in our DFT code (PAW, 480 eV, dipole correction) relaxed up to 6 Å on each side of the interface, and the same atoms of each slab alone, for up to three pairs of endings. The values are those of the pair with the highest work of separation less the cost of its two cuts, which is the potential's less what the bare slabs gain in DFT. Band edges are those of the unstrained bulk crystals in HSE06, plus any spin–orbit shift from r²SCAN in VASP, lined up by the atoms' potentials in each slab's middle, and followed to the interface along any field there.", "check_against_measurements": {"summary": "The valence offsets were compared with published measurements on 103 pairs, whatever face was measured, and the conduction offsets on 40, many of them derived from measured gaps. They were 0.91 and 0.93 eV off (root mean square). Half of the valence offsets were within 0.38 eV, but 19 missed by over 1 eV, and the worst by 3.9 eV. Sorted afterwards, those with a face that is said to be made neutral by a partly filled plane, or with a warning of a field, did no better than predicting no change, and those with a gap of over 6 eV were about 1.2 eV off. The work and the dipole are unchecked. About a fifth of the library was added after this comparison: most of its magnets, ordered alloys and semimetals, every crystal of over 24 atoms, and those with Pr, Nd or a noble gas.", "properties": {"valence offset": {"bar": "missed, with a mean error in a change of 0.92 eV, against a bar of 0.35 and 1.76 for predicting no change", "least_change_taken_as_resolved": "0.95 eV"}, "conduction offset": {"bar": "missed, with a mean error in a change of 0.70 eV, against a bar of 0.35 and 1.42 for predicting no change", "least_change_taken_as_resolved": "0.95 eV"}}}, "known_limit": "Our DFT code often warns that a k-mesh, which is shifted off Γ, lacks the crystal's symmetry. For 107 bulk crystals with that warning, the HSE06 gaps were within 0.1 eV of VASP's. Its effect on the slabs is untested.", "warnings": ["BaSrTi₂O₆ is a small ordered cell, which stands for a crystal whose mixed atoms are usually disordered. Its gap and band edges may differ from a random one's by a few tenths of an eV.", "Nothing tests how far the two crystals would react in time, or whether this interface could be grown. Other faces, endings or oxygen contents can give very different values."], "caution": "Some of these results are doubtful; see the notes after them.", "substrate": {"formula": "GeSe", "space_group": "Pnma", "lattice_lengths_A": [10.904, 3.785, 4.571], "face": "(001)", "cells_in_the_ending": 1, "outer_planes_before_relaxing": "Ge, Se₂ at 1.8 Å, Ge at 2.3 Å", "on_the_relaxed_bare_face": "each element's outermost atom lies at a depth of 0.0 Å for Ge and 1.3 Å for Se", "hse06_gap_eV": 1.33, "r2scan_rvv10_gap_without_spin_orbit_coupling_eV": 1.04, "spin_orbit_coupling_included": true, "bare_ionisation_energy_eV": 4.86, "bare_electron_affinity_eV": 3.53}, "film": {"formula": "BaSrTi2O6", "space_group": "I4mm", "lattice_lengths_A": [5.577, 5.577, 7.928], "face": "(100)", "cells_in_the_ending": 1, "outer_planes_before_relaxing": "O₂, BaSrTi₂O₂ at 1.4 Å, O₄ at 2.8 Å (the cut goes through a plane of O₄, and leaves it partly filled, with O₂)", "on_the_relaxed_bare_face": "each element's outermost atom lies at a depth of 0.0 Å for O, 0.9 Å for Ba, 1.2 Å for Ti and 1.3 Å for Sr", "note": "The lattice lengths are the unstrained crystal's, and the bare levels the strained film's.", "hse06_gap_eV": 3.31, "r2scan_rvv10_gap_without_spin_orbit_coupling_eV": 2.23, "spin_orbit_coupling_included": true, "bare_ionisation_energy_eV": 7.0, "bare_electron_affinity_eV": 3.69}, "fit": "2 cells of BaSrTi₂O₆(100) on 2 of GeSe(001), with [001] along [010], in 82.6 Å² and 220 atoms; the film is strained by −2.2% and −4.5% in the plane and +2.7% along its normal", "values": {"valence_offset_eV": -2.66, "conduction_offset_eV": -0.68, "work_of_separation_J_per_m2": 0.47, "shortest_distance_across_A": 1.83, "interface_dipole_eV": -0.52, "alignment": "staggered (type II), with the lower conduction edge in BaSrTi₂O₆ and the higher valence edge in GeSe"}, "standard_errors": {"valence_offset_eV": 0.2, "conduction_offset_eV": 0.2, "interface_dipole_eV": 0.2}, "definitions": {"valence_offset_eV": "The film's valence edge less the substrate's.", "conduction_offset_eV": "The film's conduction edge less the substrate's.", "work_of_separation_J_per_m2": "The energy to part the interface into two relaxed slabs, with the film still strained.", "shortest_distance_across_A": "The shortest distance between an atom of the substrate and one of the film.", "interface_dipole_eV": "How far joining raises the film's levels against the substrate's, from where a common vacuum level puts them.", "standard_errors": "Rough allowances for tied endings, a field in a slab, charge in r²SCAN's bands or a semimetal's gap on the k-mesh. They aren't statistical, and leave out the method's own error."}, "search": ["the learned potential PET-MAD, with D3's dispersion, relaxed 32 placings, and has a work of separation of 0.48 J/m² for this one", "GeSe ends, before relaxing and in one cell of its face, in Ge, Se₂ at 1.8 Å, Ge at 2.3 Å", "BaSrTi₂O₆ ends, before relaxing and in one cell of its face, in O₂, BaSrTi₂O₂ at 1.4 Å, O₄ at 2.8 Å (the cut goes through a plane of O₄, and leaves it partly filled, with O₂)", "BaSrTi₂O₆'s indices are on its ordered cell's axes, and its (100) is the (110) face of its parent perovskite"], "other_endings": [], "bonding": "shortest distance across 1.83 Å (O–Ge, the film's atom first); contacts within 1.17 times their covalent radii and 0.7 Å of both atoms' shortest: O–Ge 2.4 per nm² at 1.83–1.88 Å, Ba–Se 3.6 per nm² at 3.17–3.49 Å", "structure": {"cell_A": [[7.571, 0.0, 0.0], [0.0, 10.904, 0.0], [0.0, 0.0, 57.6]], "symbols": "Ge Se Se Ge Ge Se Se Ge Ge Se Se Ge Ge Se Se Ge Ge Se Se Ge Ge Se Se Ge Ge Se Se Ge Ge Se Se Ge Ge Se Se Ge Ge Se Se Ge Ge Se Se Ge Ge Se Se Ge Ge Se Se Ge Ge Se Se Ge Ge Se Se Ge Ge Se Se Ge Ge Se Se Ge Ge Se Se Ge Ge Se Se Ge Ge Se Se Ge O O Ba Sr Ti Ti O O O O O O Ba Sr Ti Ti O O O O O O Ba Sr Ti Ti O O O O O O Ba Sr Ti Ti O O O O O O Ba Sr Ti Ti O O O O O O Ba Sr Ti Ti O O O O O O Ba Sr Ti Ti O O O O O O Ba Sr Ti Ti O O O O O O Ba Sr Ti Ti O O O O O O Ba Sr Ti Ti O O O O O O Ba Sr Ti Ti O O O O O O Ba Sr Ti Ti O O O O O O Ba Sr Ti Ti O O O O O O Ba Sr Ti Ti O O O O", "substrate_atoms": 80, "positions_from_the_learned_potential_A": [[2.84, 0.51, 6.58], [0.95, 1.53, 7.94], [2.84, 9.2, 7.86], [0.94, 4.1, 8.4], [0.94, 9.58, 9.54], [2.84, 3.81, 10.07], [0.95, 7.09, 10.15], [2.84, 1.29, 10.72], [2.84, 6.82, 11.85], [0.95, 1.61, 12.41], [2.84, 9.29, 12.51], [0.95, 4.11, 12.99], [0.95, 9.56, 14.21], [2.84, 3.84, 14.69], [0.95, 7.06, 14.8], [2.84, 1.34, 15.28], [2.84, 6.8, 16.5], [0.95, 1.61, 16.98], [2.84, 9.29, 17.08], [0.95, 4.11, 17.56], [0.95, 9.56, 18.79], [2.84, 3.84, 19.27], [0.95, 7.06, 19.37], [2.84, 1.34, 19.85], [2.84, 6.8, 21.07], [0.95, 1.61, 21.55], [2.84, 9.29, 21.65], [0.95, 4.11, 22.13], [0.95, 9.56, 23.36], [2.84, 3.84, 23.84], [0.97, 7.07, 23.99], [2.82, 1.34, 24.43], [2.88, 6.73, 25.68], [0.94, 1.61, 26.11], [2.89, 9.28, 26.32], [0.92, 4.06, 26.94], [0.98, 9.71, 27.94], [2.78, 3.52, 28.52], [1.04, 7.18, 28.57], [2.8, 7.57, 30.27], [6.62, 0.51, 6.58], [4.73, 1.53, 7.94], [6.62, 9.2, 7.86], [4.73, 4.1, 8.4], [4.73, 9.58, 9.54], [6.62, 3.81, 10.07], [4.73, 7.09, 10.15], [6.62, 1.29, 10.72], [6.63, 6.82, 11.85], [4.73, 1.61, 12.41], [6.62, 9.29, 12.51], [4.73, 4.11, 12.99], [4.73, 9.56, 14.21], [6.62, 3.84, 14.69], [4.73, 7.06, 14.8], [6.62, 1.34, 15.28], [6.62, 6.8, 16.5], [4.73, 1.61, 16.98], [6.62, 9.29, 17.08], [4.73, 4.11, 17.56], [4.73, 9.56, 18.79], [6.62, 3.84, 19.27], [4.73, 7.06, 19.37], [6.62, 1.34, 19.85], [6.62, 6.8, 21.07], [4.73, 1.61, 21.55], [6.62, 9.29, 21.65], [4.73, 4.11, 22.13], [4.73, 9.56, 23.36], [6.62, 3.84, 23.84], [4.75, 7.07, 23.97], [6.62, 1.35, 24.44], [6.64, 6.74, 25.67], [4.71, 1.58, 26.09], [6.66, 9.28, 26.29], [4.65, 4.03, 26.89], [4.8, 9.72, 27.92], [6.56, 3.54, 28.41], [4.8, 7.21, 28.76], [6.84, 7.03, 30.28], [6.94, 5.65, 51.02], [2.81, 8.73, 51.02], [4.86, 4.48, 50.17], [1.09, 4.47, 49.76], [2.98, 7.45, 49.82], [6.77, 6.93, 49.83], [4.87, 7.2, 50.12], [1.07, 7.24, 49.78], [3.11, 8.5, 48.34], [3.01, 5.74, 48.57], [6.66, 5.92, 48.34], [6.68, 8.67, 48.54], [1.08, 7.2, 47.0], [4.87, 7.19, 46.96], [6.73, 4.38, 47.06], [3.0, 4.49, 47.04], [1.08, 4.48, 47.09], [4.86, 4.56, 46.95], [6.78, 5.86, 45.57], [6.73, 8.58, 45.63], [2.99, 8.58, 45.63], [2.95, 5.86, 45.57], [4.87, 4.45, 44.17], [1.09, 4.44, 44.18], [2.98, 7.12, 44.18], [6.77, 7.12, 44.18], [4.87, 7.23, 44.15], [1.08, 7.31, 44.17], [2.99, 8.58, 42.71], [2.95, 5.85, 42.76], [6.78, 5.85, 42.76], [6.74, 8.58, 42.71], [1.08, 7.18, 41.31], [4.87, 7.17, 41.31], [6.76, 4.4, 41.31], [2.98, 4.4, 41.31], [1.08, 4.5, 41.29], [4.87, 4.58, 41.3], [6.78, 5.86, 39.84], [6.73, 8.58, 39.9], [2.99, 8.58, 39.9], [2.95, 5.86, 39.84], [4.87, 4.45, 38.45], [1.09, 4.44, 38.45], [2.98, 7.12, 38.45], [6.77, 7.12, 38.45], [4.87, 7.23, 38.43], [1.08, 7.31, 38.44], [2.98, 8.57, 36.92], [2.92, 5.85, 37.07], [6.81, 5.86, 37.02], [6.78, 8.6, 36.97], [1.08, 7.19, 35.66], [4.88, 7.18, 35.74], [6.73, 4.45, 35.64], [3.03, 4.34, 35.52], [1.08, 4.49, 35.46], [4.87, 4.58, 35.74], [6.71, 5.78, 34.1], [6.57, 8.53, 34.17], [3.11, 8.67, 33.96], [3.09, 5.91, 34.25], [4.76, 4.35, 30.92], [1.16, 4.56, 32.8], [3.06, 7.08, 32.94], [6.73, 7.2, 32.97], [4.89, 7.14, 32.46], [1.08, 7.22, 32.88], [2.74, 6.01, 31.28], [6.95, 8.56, 31.26], [6.94, 0.19, 51.02], [2.81, 3.28, 51.02], [4.86, 9.93, 50.17], [1.09, 9.92, 49.76], [2.98, 2.0, 49.82], [6.77, 1.48, 49.83], [4.87, 1.75, 50.12], [1.07, 1.79, 49.78], [3.11, 3.05, 48.34], [3.01, 0.28, 48.57], [6.66, 0.46, 48.34], [6.68, 3.22, 48.54], [1.08, 1.74, 47.0], [4.87, 1.74, 46.96], [6.73, 9.84, 47.06], [3.0, 9.95, 47.04], [1.08, 9.93, 47.09], [4.86, 10.01, 46.95], [6.78, 0.41, 45.57], [6.73, 3.13, 45.63], [2.99, 3.13, 45.63], [2.95, 0.4, 45.57], [4.87, 9.9, 44.17], [1.09, 9.89, 44.18], [2.98, 1.67, 44.18], [6.77, 1.67, 44.18], [4.87, 1.78, 44.15], [1.08, 1.86, 44.17], [2.99, 3.13, 42.71], [2.95, 0.4, 42.76], [6.78, 0.4, 42.76], [6.74, 3.13, 42.71], [1.08, 1.72, 41.31], [4.87, 1.71, 41.31], [6.76, 9.85, 41.31], [2.98, 9.85, 41.31], [1.08, 9.95, 41.29], [4.87, 10.04, 41.3], [6.78, 0.41, 39.84], [6.73, 3.13, 39.9], [2.99, 3.13, 39.9], [2.95, 0.4, 39.84], [4.87, 9.9, 38.45], [1.09, 9.89, 38.45], [2.98, 1.67, 38.45], [6.77, 1.67, 38.45], [4.87, 1.78, 38.43], [1.08, 1.86, 38.44], [2.98, 3.08, 36.94], [2.9, 0.35, 37.04], [6.8, 0.41, 36.97], [6.79, 3.16, 37.04], [1.08, 1.74, 35.57], [4.86, 1.73, 35.65], [6.72, 9.98, 35.53], [3.0, 9.89, 35.58], [1.09, 9.91, 35.37], [4.86, 9.98, 35.66], [6.66, 0.3, 33.99], [6.59, 3.02, 34.38], [3.06, 3.22, 34.06], [3.12, 0.49, 34.25], [4.94, 9.93, 32.23], [1.03, 9.85, 32.72], [2.95, 1.5, 32.75], [6.68, 2.14, 32.81], [4.85, 1.84, 32.32], [1.06, 1.83, 32.79], [2.78, 0.19, 31.58], [6.92, 3.5, 31.73]], "relaxed_positions_A": [[2.84, 0.51, 6.58], [0.95, 1.53, 7.94], [2.84, 9.2, 7.86], [0.94, 4.1, 8.4], [0.94, 9.58, 9.54], [2.84, 3.81, 10.07], [0.95, 7.09, 10.15], [2.84, 1.29, 10.72], [2.84, 6.82, 11.85], [0.95, 1.61, 12.41], [2.84, 9.29, 12.51], [0.95, 4.11, 12.99], [0.95, 9.56, 14.21], [2.84, 3.84, 14.69], [0.95, 7.06, 14.8], [2.84, 1.34, 15.28], [2.84, 6.8, 16.5], [0.95, 1.61, 16.98], [2.84, 9.29, 17.08], [0.95, 4.11, 17.56], [0.95, 9.56, 18.79], [2.84, 3.84, 19.27], [0.95, 7.06, 19.37], [2.84, 1.34, 19.85], [2.84, 6.8, 21.07], [0.95, 1.61, 21.55], [2.84, 9.29, 21.65], [0.95, 4.11, 22.13], [0.95, 9.56, 23.36], [2.84, 3.84, 23.84], [0.96, 7.05, 23.99], [2.83, 1.33, 24.4], [2.87, 6.68, 25.66], [0.94, 1.59, 26.1], [2.88, 9.28, 26.24], [0.98, 4.04, 26.95], [0.98, 9.78, 27.85], [2.8, 3.42, 28.55], [1.05, 7.2, 28.58], [2.81, 7.6, 30.27], [6.62, 0.51, 6.58], [4.73, 1.53, 7.94], [6.62, 9.2, 7.86], [4.73, 4.1, 8.4], [4.73, 9.58, 9.54], [6.62, 3.81, 10.07], [4.73, 7.09, 10.15], [6.62, 1.29, 10.72], [6.63, 6.82, 11.85], [4.73, 1.61, 12.41], [6.62, 9.29, 12.51], [4.73, 4.11, 12.99], [4.73, 9.56, 14.21], [6.62, 3.84, 14.69], [4.73, 7.06, 14.8], [6.62, 1.34, 15.28], [6.62, 6.8, 16.5], [4.73, 1.61, 16.98], [6.62, 9.29, 17.08], [4.73, 4.11, 17.56], [4.73, 9.56, 18.79], [6.62, 3.84, 19.27], [4.73, 7.06, 19.37], [6.62, 1.34, 19.85], [6.62, 6.8, 21.07], [4.73, 1.61, 21.55], [6.62, 9.29, 21.65], [4.73, 4.11, 22.13], [4.73, 9.56, 23.36], [6.62, 3.84, 23.84], [4.75, 7.05, 23.96], [6.63, 1.34, 24.4], [6.63, 6.7, 25.66], [4.73, 1.55, 26.09], [6.66, 9.27, 26.23], [4.68, 3.99, 26.93], [4.78, 9.83, 27.82], [6.61, 3.54, 28.44], [4.81, 7.22, 28.77], [6.86, 7.07, 30.28], [6.93, 5.66, 51.01], [2.8, 8.75, 51.01], [4.85, 4.49, 50.16], [1.08, 4.48, 49.75], [2.97, 7.47, 49.81], [6.76, 6.95, 49.82], [4.86, 7.21, 50.11], [1.06, 7.25, 49.77], [3.1, 8.51, 48.33], [3.0, 5.75, 48.56], [6.65, 5.93, 48.33], [6.67, 8.69, 48.53], [1.07, 7.21, 46.99], [4.86, 7.2, 46.95], [6.72, 4.4, 47.05], [2.99, 4.51, 47.03], [1.07, 4.5, 47.07], [4.85, 4.57, 46.94], [6.77, 5.87, 45.56], [6.72, 8.59, 45.61], [2.98, 8.59, 45.61], [2.94, 5.87, 45.56], [4.86, 4.46, 44.16], [1.08, 4.45, 44.17], [2.97, 7.14, 44.17], [6.76, 7.14, 44.17], [4.86, 7.24, 44.14], [1.07, 7.32, 44.15], [2.98, 8.6, 42.7], [2.94, 5.87, 42.75], [6.77, 5.87, 42.75], [6.73, 8.6, 42.69], [1.07, 7.19, 41.3], [4.86, 7.18, 41.3], [6.75, 4.41, 41.3], [2.97, 4.41, 41.3], [1.07, 4.52, 41.28], [4.86, 4.6, 41.29], [6.77, 5.87, 39.83], [6.72, 8.59, 39.89], [2.98, 8.59, 39.89], [2.94, 5.87, 39.83], [4.86, 4.46, 38.43], [1.08, 4.45, 38.44], [2.97, 7.14, 38.44], [6.76, 7.14, 38.44], [4.86, 7.24, 38.41], [1.07, 7.32, 38.43], [2.97, 8.58, 36.93], [2.9, 5.86, 37.07], [6.8, 5.87, 37.03], [6.76, 8.6, 36.98], [1.07, 7.2, 35.65], [4.87, 7.19, 35.71], [6.73, 4.45, 35.63], [3.02, 4.36, 35.51], [1.07, 4.5, 35.47], [4.86, 4.59, 35.74], [6.71, 5.78, 34.1], [6.56, 8.53, 34.18], [3.1, 8.68, 33.99], [3.07, 5.92, 34.26], [4.77, 4.42, 30.87], [1.17, 4.56, 32.76], [3.05, 7.09, 32.92], [6.73, 7.2, 32.94], [4.87, 7.16, 32.49], [1.07, 7.24, 32.9], [2.73, 6.03, 31.29], [6.94, 8.59, 31.29], [6.93, 0.21, 51.01], [2.8, 3.29, 51.01], [4.85, 9.94, 50.16], [1.08, 9.94, 49.75], [2.97, 2.01, 49.81], [6.76, 1.49, 49.82], [4.86, 1.76, 50.11], [1.06, 1.8, 49.77], [3.1, 3.06, 48.33], [3.0, 0.3, 48.56], [6.65, 0.48, 48.33], [6.67, 3.23, 48.53], [1.07, 1.76, 46.99], [4.86, 1.75, 46.95], [6.72, 9.85, 47.05], [2.99, 9.96, 47.03], [1.07, 9.95, 47.07], [4.85, 10.02, 46.94], [6.77, 0.42, 45.56], [6.72, 3.14, 45.61], [2.98, 3.14, 45.61], [2.94, 0.42, 45.56], [4.86, 9.92, 44.16], [1.08, 9.91, 44.17], [2.97, 1.68, 44.17], [6.76, 1.68, 44.17], [4.86, 1.79, 44.14], [1.07, 1.87, 44.15], [2.98, 3.15, 42.7], [2.94, 0.42, 42.75], [6.77, 0.42, 42.75], [6.73, 3.14, 42.69], [1.07, 1.74, 41.3], [4.86, 1.73, 41.3], [6.75, 9.86, 41.3], [2.97, 9.86, 41.3], [1.07, 9.97, 41.28], [4.86, 10.05, 41.29], [6.77, 0.42, 39.83], [6.72, 3.14, 39.89], [2.98, 3.14, 39.89], [2.94, 0.42, 39.83], [4.86, 9.92, 38.43], [1.08, 9.91, 38.44], [2.97, 1.68, 38.44], [6.76, 1.68, 38.44], [4.86, 1.79, 38.41], [1.07, 1.87, 38.43], [2.97, 3.1, 36.95], [2.89, 0.37, 37.04], [6.8, 0.42, 36.98], [6.78, 3.17, 37.05], [1.07, 1.75, 35.55], [4.84, 1.74, 35.62], [6.72, 9.98, 35.51], [2.99, 9.9, 35.56], [1.08, 9.92, 35.4], [4.85, 10.0, 35.67], [6.66, 0.3, 34.02], [6.58, 3.02, 34.38], [3.04, 3.22, 34.07], [3.1, 0.49, 34.24], [4.92, 9.94, 32.25], [1.03, 9.87, 32.72], [2.94, 1.51, 32.73], [6.66, 2.16, 32.79], [4.84, 1.83, 32.34], [1.04, 1.85, 32.77], [2.77, 0.2, 31.6], [6.89, 3.54, 31.76]], "largest_force_eV_per_A": 0.03}, "notes_on_the_results": {"warnings": ["The slab of BaSrTi₂O₆ carries a field, by which its levels are put 0.32 eV higher at the interface than in its middle. The values are less sure for that.", "In the slab of BaSrTi₂O₆, the elements' potentials have shifted from the bulk's by amounts that differ by 0.46 eV, and their mean places its edges.", "BaSrTi₂O₆'s bare levels, and so the dipole, are those of its partly filled plane, and may be far from a real surface's. So may the line-up, where the crystals hardly bond.", "In r²SCAN's narrower gaps the two crystals' bands overlap, so charge that passes between them may make the offsets too small.", "The joined cell has rearranged, moving an atom of Ba in BaSrTi₂O₆ by 1.8 Å, and another search could end elsewhere.", "The crystals have begun to react or mix, and the values include that. These atoms have lost at least half of their shortest bonds to their own crystal, and are bonded to the other: 1 Ba of BaSrTi₂O₆ (from O to Se).", "The calculated cell of GeSe differs in shape from its measured one by over 5%, so the fit and the strains may not be the real crystal's."]}, "run_times": ["structure search with the learned potential PET-MAD and D3 (220 atoms): 662 s on 16 vCPUs (AMD EPYC).", "r²SCAN+rVV10 potentials and edges of a bulk crystal in our DFT code, 2 runs (8 to 10 atoms): 7 to 10 s each on 16 vCPUs (AMD EPYC).", "HSE06 band edges of a bulk crystal in our DFT code, 2 runs (8 to 10 atoms): 10 to 11 s each on 16 vCPUs (AMD EPYC).", "r²SCAN+rVV10 relaxation of a slab in our DFT code, 3 runs (80 to 220 atoms): 86 to 814 s each on 16 vCPUs (AMD EPYC, Intel Xeon).", "r²SCAN+rVV10 single point of a slab in our DFT code, 3 runs (80 to 220 atoms): 67 to 653 s each on 16 vCPUs (AMD EPYC, Intel Xeon)."]}